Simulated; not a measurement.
{"formula": "LaRhAg2", "space_group": "I4/mmm", "property": "plasma frequency and Fermi velocity", "method": {"name": "r²SCAN", "program": "The DFT code and BoltzTraP2 26.3.1", "known_error": "In our tests on 28 metals, its plasma frequencies missed the measured ones by 13% in the median and were mostly too high, most of all in the magnets Fe and FeSn, at 1.7 and 2.6 times the measured."}, "notes": ["BoltzTraP2 interpolated the bands from 264 irreducible k-points. The sums over the Fermi surface are at 300 K, without spin–orbit coupling. The plasma frequency is Drude's, unscreened. All electrons are taken to have one mean free path λ, which isn't calculated. Correlations that make electrons heavier are left out."], "values": {"plasma_frequency_eV": 3.78, "rms_fermi_velocity_1e5_m_per_s": 7.31, "resistivity_times_mean_free_path_1e-16_ohm_m2": 25.7, "lowest_plasma_frequency_eV": 3.77, "highest_plasma_frequency_eV": 3.78, "resistivity_times_mean_free_path_along_best_axis_1e-16_ohm_m2": 25.3, "resistivity_times_mean_free_path_along_worst_axis_1e-16_ohm_m2": 26.5}, "structure": {"cell": {"a": 4.016, "c": 9.879}, "sites": [["La", "2a", 0, 0, 0], ["Rh", "2b", 0, 0, 0.5], ["Ag", "4d", 0, 0.5, 0.25]], "relaxed_in": "r²SCAN", "starting_structure": "a calculated one from the Alexandria database"}, "ground_state": {"method": "r²SCAN", "program": "dft", "energy_above_hull_meV_per_atom": 38, "magnetic_order": "none"}, "notes_on_the_results": {"notes": ["The plasma frequency is 3.78 eV in the ab plane and 3.77 along c, with a root mean square of 3.78. On their own k-mesh, these sums have 0.20 states per eV and atom at the Fermi level.", "The resistivity times λ is 25.3 × 10⁻¹⁶ Ω m² in the ab plane and 26.5 along c, with a harmonic mean of 25.7."]}, "run_times": {"this_property": ["r²SCAN single point with band energies, 3 runs (4 atoms, 576 k-points): from 9 s (bands at 89 k-points) to 16 s (bands at 320 k-points) on 4 vCPUs, summing to 41 s.", "BoltzTraP2, band interpolation and Boltzmann transport, 2 runs (4 atoms, 2 bands): 9 s (89 irreducible k-points) and 9 s (264 irreducible k-points) on 4 vCPUs (AMD EPYC).", "Together these used 3.9 vCPU-minutes."]}}